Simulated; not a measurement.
{"formula": "SrIn2O4", "space_group": "Pnma", "property": "relaxed structure and ground state", "method": {"name": "AM05", "program": "VASP 6.6.1", "in_general": "The crystal is relaxed with density functional theory in VASP, a plane-wave PAW code, using AM05, a GGA functional, with spin. DFT starts from a learned potential's guess (PET-MAD or PET-OMat) where that lies near the starting structure, and from the starting structure too where the guess goes far. A few collinear magnetic orders are tried wherever a moment survives, and the relaxation keeps the starting symmetry unless such an order lowers it. All this is at 0 K, for perfectly ordered crystals, without zero-point energy, spin–orbit coupling, a Hubbard U or long-range dispersion forces. VASP gives the energies, forces and stresses, and our own optimiser moves the atoms and the cell, with the stress corrected for the finite cutoff."}, "values": {"volume_Å3_per_atom": 13.26, "density_g_per_cm3": 6.82, "band_gap_eV": 2.01, "least_direct_gap_eV": 2.06, "magnetic_order": "none"}, "structure": {"cell": {"a": 9.833, "b": 3.277, "c": 11.524}, "sites": [["Sr", "4c", 0.244, 0.25, 0.1529], ["In", "4c", 0.0694, 0.25, 0.3888], ["In", "4c", 0.0813, 0.25, 0.8941], ["O", "4c", 0.0812, 0.25, 0.5746], ["O", "4c", 0.2937, 0.25, 0.8321], ["O", "4c", 0.3786, 0.25, 0.5216], ["O", "4c", 0.4765, 0.25, 0.2828]], "relaxed_in": "AM05", "starting_structure": "a measured one from the Crystallography Open Database", "before_relaxation": {"space_group": "Pnma", "cell": {"a": 9.809, "b": 3.265, "c": 11.449}, "sites": [["Sr", "4c", 0.2447, 0.25, 0.1528], ["In", "4c", 0.0708, 0.25, 0.3889], ["In", "4c", 0.0804, 0.25, 0.8936], ["O", "4c", 0.083, 0.25, 0.571], ["O", "4c", 0.296, 0.25, 0.827], ["O", "4c", 0.379, 0.25, 0.519], ["O", "4c", 0.477, 0.25, 0.278]]}}, "measured": ["Measured at an unlisted temperature: a = 9.809 Å, b = 3.265 Å and c = 11.449 Å (Zeitschrift für anorganische und allgemeine Chemie, 1973; COD 2002261). The relaxed volume is 1.3% larger. In the measured cell, the relaxed fractional coordinates put every atom within 0.07 Å of its measured place."], "notes_on_the_results": {"notes": ["Relaxed SrIn₂O₄: space group Pnma, 28 atoms in the primitive cell, 13.26 Å³ per atom, 6.82 g/cm³", "Neighbours: Sr has 8 O at 2.53 to 2.73 Å. In1 and In2 have 6 O at 2.14 to 2.25 Å [InO₆ octahedron, angles 81 to 105°]. O1, O2 and O3 have 3 In at 2.14 to 2.25 Å and 2 Sr at 2.53 to 2.66 Å. O4 has 3 In (2 at 2.16 and 1 at 2.18 Å) and 2 Sr at 2.73 Å. The shortest Sr–In distance is 3.21 Å, Sr–Sr 3.28 Å and In–In 3.28 Å.", "Elemental O couldn't be calculated in AM05, so there is no formation energy.", "Magnetism: no moments survive from a start with parallel spins.", "Band gap (AM05): 2.01 eV, indirect, from a point near k = (0, 0.19, 0.41) to Γ. The least direct gap is 2.06 eV, at Γ. Here k is in the reciprocal axes of the conventional cell."]}, "run_times": {"this_calculation": ["VASP, AM05 single point, 2 runs (28 atoms): 3.0 min (12 k-points, spin-polarised, light settings) and 4.6 min (81 k-points) on 32 vCPUs.", "The learned potential PET-OMat, finite-difference Hessian to precondition DFT's relaxation (28 atoms): 12 s on 4 vCPUs (Intel Xeon).", "VASP, AM05 relaxation (28 atoms, 12 k-points, 3 steps): 4.9 min on 32 vCPUs (AMD EPYC).", "VASP, AM05 single point with band energies (28 atoms, 24 k-points, bands at 119 k-points): 16 min on 32 vCPUs (AMD EPYC).", "Together these used 15 vCPU-hours."]}}